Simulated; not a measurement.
{"formula": "C7H6AgNO2", "space_group": "Pna2_1", "property": "electric field gradients and quadrupole couplings", "method": {"name": "r²SCAN+rVV10", "program": "dft", "known_error": "In our tests on 74 crystals, 83 quadrupole couplings of various elements lay typically 10% from the measured ones, and within 25% four times in five, though small ones can be far off."}, "notes": ["The gradients are for atoms at rest. Vzz is the tensor's principal value of largest size. A coupling is the size of eQVzz/h, for the isotope's tabulated quadrupole moment Q (Stone, IAEA, INDC(NDS)-0833, 2021). A site's number counts its element's sites in the structure's order.", "Our tests had no ²H, and no ¹⁴N in a molecule. Where water or a CH₃, NH₃ or NH₄ group turns, a measured coupling is an average, and can be far smaller.", "The remaining notes are on the crystal's structure and ground state.", "r²SCAN+rVV10 puts Cu's and Ag's filled d levels too high, so such a compound's gap is typically 0.6 to 1.1 eV too narrow, and can close."], "caution": "Some of these results are doubtful; see the notes after them.", "values": {"sites": {"Ag": {"Vzz_1e21_V_per_m2": -19.2, "asymmetry": 0.4}, "C1": {"Vzz_1e21_V_per_m2": 2.49, "asymmetry": 0.23}, "C2": {"Vzz_1e21_V_per_m2": -2.89, "asymmetry": 0.53}, "C3": {"Vzz_1e21_V_per_m2": 3.24, "asymmetry": 0.17}, "C4": {"Vzz_1e21_V_per_m2": 3.35, "asymmetry": 0.08}, "C5": {"Vzz_1e21_V_per_m2": 3.49, "asymmetry": 0.41}, "C6": {"Vzz_1e21_V_per_m2": 2.64, "asymmetry": 0.13}, "C7": {"Vzz_1e21_V_per_m2": 1.72, "asymmetry": 0.65}, "O1": {"Vzz_1e21_V_per_m2": -12.7, "asymmetry": 0.44, "isotope": "17O", "quadrupole_coupling_size_MHz": 7.87, "highest_NQR_line_MHz": 2.28}, "O2": {"Vzz_1e21_V_per_m2": 10.8, "asymmetry": 0.81, "isotope": "17O", "quadrupole_coupling_size_MHz": 6.67, "highest_NQR_line_MHz": 1.82}, "N": {"Vzz_1e21_V_per_m2": -4.67, "asymmetry": 0.87, "Vzz_axis": "at 54° to the line to its nearest atom, an H", "isotope": "14N", "quadrupole_coupling_size_MHz": 2.31, "highest_NQR_line_MHz": 2.23}, "H1": {"Vzz_1e21_V_per_m2": 2.88, "asymmetry": 0.1, "isotope": "2H", "quadrupole_coupling_size_MHz": 0.199, "highest_NQR_line_MHz": 0.154}, "H2": {"Vzz_1e21_V_per_m2": 2.87, "asymmetry": 0.04, "isotope": "2H", "quadrupole_coupling_size_MHz": 0.198, "highest_NQR_line_MHz": 0.151}, "H3": {"Vzz_1e21_V_per_m2": 2.89, "asymmetry": 0.07, "isotope": "2H", "quadrupole_coupling_size_MHz": 0.199, "highest_NQR_line_MHz": 0.153}, "H4": {"Vzz_1e21_V_per_m2": 2.84, "asymmetry": 0.06, "isotope": "2H", "quadrupole_coupling_size_MHz": 0.196, "highest_NQR_line_MHz": 0.15}, "H5": {"Vzz_1e21_V_per_m2": 2.75, "asymmetry": 0.07, "isotope": "2H", "quadrupole_coupling_size_MHz": 0.19, "highest_NQR_line_MHz": 0.146}, "H6": {"Vzz_1e21_V_per_m2": 3.14, "asymmetry": 0.11, "isotope": "2H", "quadrupole_coupling_size_MHz": 0.217, "highest_NQR_line_MHz": 0.168}}}, "structure": {"cell": {"a": 5.838, "b": 23.654, "c": 4.854}, "sites": [["Ag", "4a", 0.2099, 0.2329, 0.025], ["C", "4a", 0.015, 0.0958, 0.0796], ["C", "4a", 0.0478, 0.8656, 0.7838], ["C", "4a", 0.0928, 0.4144, 0.3336], ["C", "4a", 0.1327, 0.9474, 0.5035], ["C", "4a", 0.1541, 0.3309, 0.6346], ["C", "4a", 0.1547, 0.4527, 0.1314], ["C", "4a", 0.237, 0.3702, 0.413], ["O", "4a", 0.036, 0.6603, 0.2424], ["O", "4a", 0.2145, 0.7893, 0.1972], ["N", "4a", 0.109, 0.1782, 0.3551], ["H", "4a", 0.0338, 0.2023, 0.5058], ["H", "4a", 0.0704, 0.5815, 0.9383], ["H", "4a", 0.0374, 0.486, 0.0723], ["H", "4a", 0.0821, 0.9767, 0.3428], ["H", "4a", 0.1795, 0.1011, 0.9782], ["H", "4a", 0.2567, 0.1622, 0.4386]], "relaxed_in": "r²SCAN+rVV10", "starting_structure": "a measured one from the Crystallography Open Database"}, "ground_state": {"method": "r²SCAN+rVV10", "program": "dft", "energy_above_hull_meV_per_atom": 203, "magnetic_order": "none"}, "notes_on_the_results": {"notes": ["By Löwdin's projections, N's p orbital along the axis of Vzz holds 1.62 electrons, and the two across it 1.30 each on average. These counts move charge from anions to cations, so they compare only between sites with like neighbours, and to about 0.03 electron. In our tests such counts followed large changes of a gradient, but not always those of about 10%.", "Where the asymmetry is near 1, Vzz's sign and axis say little.", "The remaining notes are on the crystal's structure and ground state.", "Its volume ends 5% smaller than in the measured structure from which it began. The calculation leaves out thermal and zero-point expansion."]}, "run_times": {"this_property": ["r²SCAN+rVV10 single point with electric field gradients (68 atoms, 60 k-points): 39 s on 16 vCPUs (AMD EPYC).", "r²SCAN+rVV10 single point (68 atoms, 60 k-points): 58 s on 16 vCPUs (AMD EPYC).", "Together these used 26 vCPU-minutes."]}}